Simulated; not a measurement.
{"formula": "Li2GeBr4", "space_group": "Fdd2", "property": "refractive index and optical absorption", "method": {"name": "r²SCAN+rVV10 by independent particles, moved to HSE06's gap, without excitons, local fields, phonons or spin–orbit coupling", "program": "dft", "known_error": "In our tests on 54 crystals with direct gaps over 1.2 eV, it missed the refractive index measured below the gap by 3% on average, while Abbe numbers were about a quarter too high, and absorption near the edge was often only half the measured."}, "notes": ["The onsets share the error of HSE06's gap. In our tests on 31 oxides and halides of Zn, Cd, Ga, In, Ge, Sn or Sb, HSE06's gap was nearly always narrower than the measured one, by 0.55 eV on average.", "Coordinates of k are in the reciprocal axes of the conventional cell.", "The remaining notes are on the crystal's structure and ground state.", "The gap of a halide in r²SCAN+rVV10 is typically 25 to 35% too narrow, by our tests."], "caution": "Some of these results are doubtful; see the notes after them.", "values": {"refractive_index_at_long_wavelengths": 2.13, "electronic_permittivity": 4.53, "refractive_index_at_589_nm": 2.24, "refractive_index_at_589_nm_by_polarisation": {"along a": 2.27, "along b": 2.27, "along c": 2.16}, "birefringence_at_long_wavelengths": 0.084, "birefringence_at_589_nm": 0.113, "abbe_number": 13, "onset_of_direct_absorption_at_1_per_μm_eV": 3.65, "onset_above_band_gap_eV": 0.42, "onset_of_direct_absorption_at_10_per_μm_eV": 3.73, "direct_absorption_at_589_nm_per_μm": 0, "efficiency_of_an_ideal_solar_cell_0.5_μm_thick_by_direct_absorption_percent": 0.6}, "structure": {"cell": {"a": 13.018, "b": 14.02, "c": 7.661}, "sites": [["Li", "16b", 0.0245, 0.2308, 0], ["Ge", "8a", 0, 0, 0.2359], ["Br", "16b", 0.1141, 0.3321, 0.7535], ["Br", "16b", 0.1179, 0.3259, 0.2583]], "relaxed_in": "r²SCAN+rVV10", "starting_structure": "a calculated one from the Alexandria database"}, "ground_state": {"method": "r²SCAN+rVV10", "program": "dft", "energy_above_hull_meV_per_atom": 26, "magnetic_order": "none"}, "notes_on_the_results": {"notes": ["Every transition is moved up by 0.51 eV, which makes the least direct gap 3.65 eV, as in HSE06. The band gap in HSE06 is 3.23 eV, and without phonons nothing is absorbed between the two.", "The transition across r²SCAN+rVV10's least direct gap, at the zone-boundary point k = (0.5, 0.5, 0.5), is weak: its Kane energy 2|p|²/m is 0.65 eV, as a mean over polarisations (1.2 along a, 0.72 along b and 0.00 along c). The first transition at that point whose mean Kane energy is 1 eV or more lies 0.75 eV higher. But absorption is strong just above that gap, so the transition across the least direct gap doesn't describe the edge.", "The polarisations' onsets lie close together: their spread, from where one reaches 1 per μm to where all do, is 0.05 eV.", "Up to 11 eV, the mean ε₂, smoothed by 0.1 eV, has peaks of 4.5 at 4.4 eV, 6.1 at 5.6 eV and 5.2 at 9.4 eV.", "Spin–orbit coupling, which is left out, narrows the band gap by 0.06 eV, and may move the onsets by as much."]}, "run_times": {"this_property": ["HSE06 single point with band energies (14 atoms, 3×3×3 k-mesh, bands at 8 k-points): 26 s on 16 vCPUs (Intel Xeon).", "r²SCAN+rVV10 single point with independent-particle optics (14 atoms, 45 k-points, 112 bands, k·p interpolation between the k-points): 35 s on 4 vCPUs (Intel Xeon).", "r²SCAN+rVV10 single point with independent-particle optics (14 atoms, 45 k-points, 1 k-point for the optics, 29 empty bands): 39 s on 4 vCPUs (Intel Xeon).", "Together these used 12 vCPU-minutes."]}}